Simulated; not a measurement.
{"formula": "La2CoGaSn", "space_group": "P4/mmm", "property": "optical response and colour of a metal", "method": {"name": "r²SCAN", "program": "dft", "known_error": "In our tests on 21 metals, its reflectance near 633 nm missed the measured one by 4 percentage points in the median, but by 19 to 28 in copper, TiN and AuAl₂, and in an earlier test by 38 in VN."}, "notes": ["The spectrum is that of independent particles, without local fields or spin–orbit coupling. The free electrons' damping isn't calculated, but taken as 0.1 eV. The transitions between bands are smeared by 0.1 eV, and their lifetimes, which would smooth peaks and dips, are left out.", "A reflectance is a flat surface's at normal incidence, and the colour is that of its mirror reflection in daylight. They and ε are means over polarisations. The film is free-standing and has that mean ε, and the sunlight is AM1.5G. The sphere is far smaller than the wavelength, and a value for a range is a mean over photon energy. The dip is the lowest clear local minimum from 390 to 750 nm, and its place is only rough.", "r²SCAN misplaces the f levels of La, so the transitions from or to them are unreliable.", "The lowest plasmon is taken as the first energy at which ε₁ rises through zero with an ε₂ under 2, or under 5 if that zero is sharp. The strongest peak of energy loss can lie far higher. Over 8 eV ε₁ often grazes zero, so the plasmon can be many eV wide, and another zero could have counted. Its energy hasn't been tested against measurement.", "The remaining notes are on the crystal's structure and ground state.", "r²SCAN puts the magnetic metals Cr, Fe and Co too low in energy beside many of their compounds, so one that has been made can seem unstable, most of all where that element is among its competing phases."], "structure": {"cell": {"a": 5.244, "c": 4.643}, "sites": [["La", "2e", 0, 0.5, 0.5], ["Co", "1b", 0, 0, 0.5], ["Ga", "1a", 0, 0, 0], ["Sn", "1c", 0.5, 0.5, 0]], "relaxed_in": "r²SCAN", "starting_structure": "a calculated one from the Alexandria database"}, "values": {"unscreened_plasma_energy_of_free_electrons_eV": 3.13, "least_unscreened_plasma_energy_over_polarisations_eV": 2.8, "polarisation_of_plasmon_and_onset": "across c", "lowest_plasmon_eV": 12.76, "interband_onset_eV": null, "reflectance_percent": {"450 nm": 55, "550 nm": 50, "633 nm": 49, "650 nm": 49}, "permittivity_at_633_nm": {"ε1": 0.96, "ε2": 16}, "dip_in_reflectance": {"wavelength_nm": 610, "reflectance_percent": 49}, "interband_ε2": {"0.5 eV": 43, "0.75 eV": 43, "1 eV": 48, "1.25 eV": 38, "1.5 eV": 25, "2 eV": 15, "3 eV": 14, "5 eV": 8.3}, "colour_CIELAB": {"L*": 76, "a*": 1, "b*": -4, "C*": 4}, "sunlight_absorbed_by_an_opaque_piece_percent": 43, "daylight_through_a_10_nm_film_percent": 26, "width_of_hyperbolic_range_eV": 0.0, "absorption_of_a_small_sphere_in_water_um2_per_um3": {"400 to 700 nm": 14, "700 to 1350 nm": 5.1}, "mean_interband_ε2_from_800_to_2500_nm": 40}, "ground_state": {"method": "r²SCAN", "program": "dft", "energy_above_hull_meV_per_atom": 162, "magnetic_order": "none"}, "notes_on_the_results": {"notes": ["The free electrons' plasma energy is 3.13 eV (3.3 across c and 2.8 along c). The plasmon is given for light polarised across c, where the crystal conducts best. That polarisation's ε₁ first rises through zero at 0.41 eV, but with an ε₂ of 60 that is too damped to count as a plasmon. The lowest zero that is sharp, or has little loss, is the plasmon at 12.76 eV.", "Up to 8 eV, the mean ε₂ of the transitions between bands has a local peak of 48 at 1.0 eV. For light polarised across c, the ε₂ of the transitions between bands is already over 1 at 0.3 eV, the lowest energy that is looked at, so no onset is given. A clear window, in which it stays under 1 just above the plasmon, is looked for only where the plasmon lies under 5 eV.", "At 633 nm, by axis, ε is −2.5 + 18i across c and 7.8 + 11i along c. Depending on the polarisation, it reflects 55% across c and 38% along c, a contrast of 17 points.", "The absorption of a small sphere of it in water has no strong, clear peak between 0.5 and 5 eV, but rises to 65 μm² per μm³ by 5 eV. The sphere's plasmon needs ε₁ near −3.5 and a small ε₂.", "From 1.66 eV to 2.21 eV, ε₁ is negative for one polarisation and positive for another, and that is the widest of several such stretches. But to count as hyperbolic it has to be larger in size than ε₂ in both, and no such range is 0.05 eV wide. Within that stretch it comes nearest at 1.79 eV, where ε is −5.9 + 19i across c and 3.4 + 10i along c."]}, "run_times": {"this_property": ["r²SCAN single point with independent-particle optics (5 atoms, 432 k-points, 100 bands, k·p interpolation between the k-points): 59 s on 4 vCPUs (AMD EPYC)."]}}